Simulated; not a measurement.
{"formula": "Ti9ZnGa2", "space_group": "P4/mmm", "property": "magnetic ground state among collinear orders", "method": {"name": "r²SCAN", "program": "dft", "known_error": "On metals with no moment on V to Ni or in an f shell in our tests, it told rightly whether a magnet has a net moment or is an antiferromagnet in 4 of 7, gave moments to 7 of 18 that have no magnetic order, and made weak magnets' moments several times too large. Its competing phases and elements may have used any of our builds. Put on one zero, their energies agreed within 0.13 meV per atom in nine of ten, but about one magnetic run in fifty ended in another state."}, "notes": ["The moments are spins alone, and a site's is that within a sphere whose radius is about 0.4 of its atom's shortest bond.", "A label such as Ti2 counts that element's sites, in the structure's order.", "r²SCAN can give a metal moments that are too large, or that the real one lacks, and can choose the wrong order."], "caution": "Some of these results are doubtful; see the notes after them.", "structure": {"cell": {"a": 4.027, "c": 11.965}, "sites": [["Ti", "1a", 0, 0, 0], ["Ti", "2e", 0, 0.5, 0.5], ["Ti", "2g", 0, 0, 0.3327], ["Ti", "4i", 0, 0.5, 0.167], ["Zn", "1c", 0.5, 0.5, 0], ["Ga", "2h", 0.5, 0.5, 0.3325]], "relaxed_in": "r²SCAN", "starting_structure": "a calculated one from the Alexandria database"}, "values": {"magnetic_order": "antiferromagnetic", "kind_of_order_is_decided_in_this_method": true, "net_moment_μB_per_formula_unit": 0.0, "site_moments_μB": {"Ti2": [0.51, -0.51], "Ti4": [0.57, -0.57]}, "list_of_orders": [{"order": "the ground state's order (spins opposed in all of the Ti2–Ti2 pairs at 2.83 Å, all of the Ti4–Ti4 pairs at 2.83 Å, all of the Ti2–Ti4 pairs at 4.00 Å and 1/5 of the Ti4–Ti4 pairs at 4.01 Å)", "energy_meV_per_magnetic_atom": -10.6}, {"order": "spins opposed in all of the Ti2–Ti2 pairs at 2.83 Å, all of the Ti4–Ti4 pairs at 2.83 Å, half of the Ti2–Ti4 pairs at 4.00 Å and 1/5 of the Ti4–Ti4 pairs at 4.01 Å (0.4 μB on Ti)", "energy_meV_per_magnetic_atom": -5.5}, {"order": "spins opposed in all of the Ti4–Ti4 pairs at 2.83 Å and 1/5 at 4.01 Å (0.5 μB on only 2/3 of the Ti)", "energy_meV_per_magnetic_atom": -4.8}, {"order": "no moments", "energy_meV_per_magnetic_atom": 0}]}, "ground_state": {"method": "r²SCAN", "program": "dft", "energy_above_hull_meV_per_atom": 10}, "notes_on_the_results": {"notes": ["By their coarse meshes of k-points, the list's energies can be several meV off.", "Spins are opposed in all of the Ti2–Ti2 pairs at 2.85 Å and in all of the Ti4–Ti4 pairs at 2.85 Å.", "This is the lowest state found from 15 collinear starts. The list's distances and energies, per magnetic atom, are from rougher runs with fewer k-points, on the structure relaxed from parallel spins. With the two compared states relaxed and with the full k-points, this state lies 12.2 meV per magnetic atom below the state without moments. The list leaves out further states, from −4.6 up. The atoms that count as magnetic here are 2/3 of the Ti."]}}